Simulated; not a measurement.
{"formula": "Sr2PdO4", "space_group": "Pbam", "property": "spin–orbit splittings at the band edges", "method": {"name": "r²SCAN with spin–orbit coupling", "program": "dft", "known_error": "In our tests on 11 semiconductors with no atom heavier than tellurium, r²SCAN's split-off energies were typically 5% under the measured ones (in Carrier and Wei, arXiv:cond-mat/0403409), while its gaps are usually too narrow, and its spin splittings have had only one test against measurement (Sakano et al., arXiv:1205.3005)."}, "notes": ["The bands, and so the gap, were made self-consistent with spin–orbit coupling, with no atom moved.", "The crystal has an inversion, which with time reversal keeps every level twofold, so no band's spins are split.", "Coordinates of k are in the reciprocal axes of the conventional cell."], "caution": "The crystal's structure or ground state is in some doubt; see the notes after the results.", "structure": {"cell": {"a": 6.094, "b": 9.835, "c": 3.312}, "sites": [["Sr", "4g", 0.0792, 0.3188, 0], ["Pd", "2b", 0, 0, 0.5], ["O", "4g", 0.1968, 0.0504, 0], ["O", "4h", 0.1292, 0.8112, 0.5]], "relaxed_in": "r²SCAN", "starting_structure": "a calculated one from the Open Quantum Materials Database"}, "values": {"r²SCAN_gap_without_the_coupling_eV": 0.85, "r²SCAN_gap_with_the_coupling_eV": 0.84, "valence_top_at": "Γ", "conduction_bottom_at": "near k = (0.5, 0, 0.33)", "valence_spin_splitting_meV": 0, "valence_spin_splitting_coefficient_α_eV_Å": 0, "conduction_spin_splitting_meV": 0, "conduction_spin_splitting_coefficient_α_eV_Å": 0}, "ground_state": {"method": "r²SCAN", "program": "dft", "energy_above_hull_meV_per_atom": 80, "magnetic_order": "none"}, "notes_on_the_results": {"notes": ["Without the coupling, neither edge is a threefold level that lies clear of the other bands, so no split-off energy is given.", "The remaining notes are on the crystal's structure and ground state.", "In our tests on compounds of Rh, Ir, Pd, Pt or Au with oxygen or a halogen, so narrow a gap in r²SCAN was typically 45 to 65% narrower than HSE06's, which may itself be too wide."]}, "run_times": {"this_property": ["r²SCAN+SOC single point with band energies (14 atoms, 72 k-points, with a search for the band edges over many further k-points): 17 s on 16 vCPUs (AMD EPYC)."]}}